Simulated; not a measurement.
{"formula": "KBeScTe3", "space_group": "Cmcm", "property": "relaxed structure and formation energy", "method": {"name": "r²SCAN+rVV10", "program": "dft"}, "notes": ["A learned potential took the relaxation's first steps, and DFT finished it. No distortion of lower symmetry was looked for, except any that an order of spins or orbitals brings, so the crystal may be unstable against one.", "The values with spin–orbit coupling rest on a further run, with no atom moved. All the others leave it out.", "The hull is built from a list of measured and predicted phases of these elements, in the same method. Most of those were relaxed by a learned potential and then loosely by DFT, which in a few left the potential's cell as it was.", "In our tests the cohesive energies of 22 transition metals missed by 0.4 eV per atom on average, and a compound carries its elements' errors in proportion.", "A label such as Te1 counts that element's sites, in the structure's order.", "The formation energy is relative to bcc K, hcp Be, hcp Sc (ferromagnetic in r²SCAN+rVV10, unlike the real metal; the moments lower that metal by about 40 meV per Sc atom) and trigonal Te.", "Our list of phases has no other structure of this formula, so none was compared.", "Without spin–orbit coupling, a narrow gap in r²SCAN+rVV10 of a compound of Sb, Te, Hg or Tl can be too wide as well as too narrow.", "With spin–orbit coupling a gap in r²SCAN+rVV10 is usually too narrow, so it needn't be nearer the real one than the gap without."], "structure": {"cell": {"a": 4.128, "b": 15.39, "c": 11.056}, "sites": [["K", "4c", 0, 0.2538, 0.25], ["Be", "4c", 0, 0.5367, 0.25], ["Sc", "4a", 0, 0, 0], ["Te", "4c", 0, 0.9381, 0.25], ["Te", "8f", 0, 0.3749, 0.565]], "relaxed_in": "r²SCAN+rVV10", "before_relaxation": {"source": "a calculated one from the Open Quantum Materials Database", "space_group": "Cmcm", "cell": {"a": 4.136, "b": 15.868, "c": 11.139}, "sites": [["K", "4c", 0, 0.2529, 0.25], ["Be", "4c", 0, 0.5344, 0.25], ["Sc", "4a", 0, 0, 0], ["Te", "4c", 0, 0.9388, 0.25], ["Te", "8f", 0, 0.3784, 0.5669]]}}, "values": {"formation_energy_eV_per_atom": -1.121, "energy_above_hull_meV_per_atom": 23, "cohesive_energy_eV_per_atom": 3.88, "band_gap_eV": 1.12, "gap_is_direct": false, "least_direct_gap_eV": 1.22, "density_g_per_cm3": 4.5, "volume_Å3_per_atom": 29.27, "magnetic_order": "none", "formation_energy_with_spin_orbit_eV_per_atom": -1.111, "band_gap_with_spin_orbit_eV": 0.92, "least_direct_gap_with_spin_orbit_eV": 1.02, "dimensions_of_bonding": 3, "is_polar": false, "nearest_neighbours_Å": {"Be–Te": 2.46, "Sc–Te": 2.91, "K–Te": 3.51}, "neighbours": {"K": "8 Te (2 at 3.51, 4 at 3.52 and 2 at 3.95 Å) and 2 Be at 3.93 Å", "Be": "4 Te (2 at 2.46 and 2 at 2.56 Å) [BeTe₄ tetrahedron]", "Sc": "6 Te (4 at 2.91 and 2 at 2.92 Å) [ScTe₆ octahedron]", "Te1": "2 Be at 2.56 Å (107° apart), 2 Sc at 2.92 Å and 2 K at 3.51 Å", "Te2": "1 Be at 2.46 Å, 2 Sc at 2.91 Å and 3 K (2 at 3.52 and 1 at 3.95 Å)"}, "shortest_distances_of_other_pairs_Å": {"Be–Sc": 3.5}, "lowest_mixture_of_other_formulas": [{"formula": "KScTe2", "space_group": "R-3m", "share_of_atoms": 0.667, "formation_energy_eV_per_atom": -1.485, "structure_is_by_analogy": true}, {"formula": "BeTe", "space_group": "F-43m", "share_of_atoms": 0.333, "formation_energy_eV_per_atom": -0.461, "structure_is_from": "the Materials Project"}], "energy_above_that_mixture_meV_per_atom": 23}, "notes_on_the_results": {"notes": ["Through its 4 Te, Be shares edges with 4 Sc, and corners with 2 Be (Be–Te–Be 107°). Through its 6 Te, Sc shares edges with 4 Be and 2 Sc, and corners with 2 Sc (Sc–Te–Sc 142°). That count leaves out K.", "No moments survive from a start with parallel spins.", "The band gap is indirect, from Γ to the zone-boundary point k = (0, 1, 0). The least direct gap lies at Γ. Here k is in the reciprocal axes of the conventional cell."], "on_the_method": {"known_error": "On compounds with a large volume per atom in our tests, it missed measured formation enthalpies by 0.06 eV per atom and volumes by 1.7% on average. Its competing phases and elements may have used any of our builds. Put on one zero, their energies agreed within 0.13 meV per atom in nine of ten, but about one magnetic run in fifty ended in another state."}}, "run_times": {"relaxation_and_ground_state": ["The learned potential PET-MAD, first guess at the structure, which DFT may not use (12 atoms): 13 s on 4 vCPUs (AMD EPYC).", "r²SCAN+rVV10 single point, 3 runs (12 atoms): from 10 s (24 k-points) to 17 s (24 k-points, spin-polarised) on 4 vCPUs (Intel Xeon), summing to 43 s.", "r²SCAN+rVV10 relaxation (12 atoms, 24 k-points, 6 steps): 20 s on 4 vCPUs (Intel Xeon).", "r²SCAN+rVV10 single point with band energies (12 atoms, 24 k-points, bands at 52 k-points): 9 s on 16 vCPUs (Intel Xeon).", "r²SCAN+rVV10 single point with band energies (12 atoms, 24 k-points, bands at 9 k-points): 13 s on 4 vCPUs (Intel Xeon).", "r²SCAN+rVV10+SOC single point with band energies, 2 runs (12 atoms, 24 k-points): 10 s (bands at 8 k-points) and 20 s (with a search for the band edges over many further k-points) on 16 vCPUs (Intel Xeon).", "Together these used 16 vCPU-minutes."]}}